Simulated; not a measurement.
{"formula": "Na2CoV2O4F6·2H2O", "space_group": "P2_1/c", "property": "relaxed structure and formation energy", "method": {"name": "r²SCAN+U (U = 2.3 eV on Co and 1 eV on V)", "program": "dft", "known_error": "On oxides and halides with a U in our tests, it missed measured formation enthalpies by 0.03 eV per atom and volumes by 1% on average. Its competing phases and elements may have used any of our builds. Put on one zero, their energies agreed within 0.13 meV per atom in nine of ten, but about one magnetic run in fifty ended in another state."}, "notes": ["A learned potential took the relaxation's first steps, and DFT finished it. No distortion of lower symmetry was looked for, except any that an order of spins or orbitals brings, so the crystal may be unstable against one.", "The hull is built from a list of measured and predicted phases of these elements, in the same method. Most of those were relaxed by a learned potential and then loosely by DFT, which in a few left the potential's cell as it was.", "The energies of the metals with a U, and of O₂, F₂ and Cl₂, each have a shift that is fitted to measured formation enthalpies.", "In our tests on fluorides of Cr and Co, the method favoured the metal's higher valence by about 0.2 eV per metal atom, which bears on the energy above the hull.", "A label such as O1 counts that element's sites, in the structure's order.", "Our list of phases has no other structure of this formula, so none was compared.", "In our tests on oxides, the gap in r²SCAN with a U missed measured ones by 0.5 eV on average, and was about as often too wide as too narrow.", "r²SCAN+U can choose the wrong magnetic order, or give one to a crystal that really has none."], "caution": "Some of these results are doubtful; see the notes after them.", "structure": {"cell": {"a": 8.241, "b": 5.223, "c": 10.24, "beta": 90.12}, "sites": [["Na", "4e", 0.4605, 0.0455, 0.8361], ["Co", "2a", 0, 0, 0], ["V", "4e", 0.2891, 0.5296, 0.9931], ["O", "4e", 0.048, 0.5514, 0.7017], ["O", "4e", 0.1431, 0.1754, 0.516], ["O", "4e", 0.2026, 0.6972, 0.4501], ["H", "4e", 0.0148, 0.718, 0.7361], ["H", "4e", 0.1625, 0.5379, 0.725], ["F", "4e", 0.3372, 0.0715, 0.3185], ["F", "4e", 0.3303, 0.6244, 0.1643], ["F", "4e", 0.4746, 0.2238, 0.5308]], "relaxed_in": "r²SCAN+U (U = 2.3 eV on Co and 1 eV on V)", "before_relaxation": {"source": "a calculated one from the Materials Project", "space_group": "P2_1/c", "cell": {"a": 8.413, "b": 5.352, "c": 10.611, "beta": 92}, "sites": [["Na", "4e", 0.4669, 0.053, 0.8359], ["Co", "2a", 0, 0, 0], ["V", "4e", 0.2899, 0.5254, 0.9936], ["O", "4e", 0.043, 0.5392, 0.6973], ["O", "4e", 0.1488, 0.1885, 0.5137], ["O", "4e", 0.1948, 0.7054, 0.4575], ["H", "4e", 0.0052, 0.7, 0.7309], ["H", "4e", 0.1568, 0.5325, 0.7229], ["F", "4e", 0.3287, 0.0679, 0.3206], ["F", "4e", 0.3365, 0.6153, 0.1636], ["F", "4e", 0.4813, 0.2234, 0.53]]}}, "values": {"formation_energy_eV_per_atom": -2.209, "energy_above_hull_meV_per_atom": 0, "band_gap_eV": 2.44, "gap_is_direct": false, "least_direct_gap_eV": 2.55, "density_g_per_cm3": 3.17, "volume_Å3_per_atom": 10.49, "magnetic_order": "ferromagnetic", "kind_of_order_is_decided_in_this_method": false, "net_moment_μB_per_formula_unit": 3.0, "dimensions_of_bonding": 3, "is_polar": false, "nearest_neighbours_Å": {"O–H": 0.98, "V–O": 1.63, "H–F": 1.82, "V–F": 1.85, "Co–O": 2.03, "Na–F": 2.23}, "neighbours": {"Na": "6 F at 2.23 to 2.44 Å and 1 O at 2.74 Å", "Co": "6 O (2 at 2.03, 2 at 2.07 and 2 at 2.12 Å) [CoO₆ octahedron, angles 86 to 94°]", "V": "2 O at 1.63 and 1.65 Å (107° apart) and 4 F at 1.85 to 2.21 Å [VO₂F₄ octahedron, uneven bonds, angles 70 to 107°]", "O1": "2 H at 0.98 Å (104° apart) and 1 Co at 2.12 Å", "O2": "1 V at 1.63 Å and 1 Co at 2.07 Å (V–O–Co 161°)", "O3": "1 V at 1.65 Å, 1 Co at 2.03 Å (V–O–Co 136°) and 1 Na at 2.74 Å", "H1": "1 O at 0.98 Å, facing 1 O at 1.93 Å (O–H···O 178°)", "H2": "1 O at 0.98 Å, facing 1 F at 1.82 Å (O–H···F 156°)", "F1": "1 H at 1.82 Å (bonded to another atom), 1 V at 1.91 Å and 2 Na at 2.25 and 2.38 Å", "F2": "1 V at 1.85 Å and 2 Na at 2.24 and 2.44 Å", "F3": "2 V at 2.06 and 2.21 Å and 2 Na at 2.23 and 2.33 Å"}, "shortest_distances_of_other_pairs_Å": {"Na–Na": 3.22, "Na–V": 3.31, "Co–V": 3.42, "V–V": 3.49}, "lowest_mixture_of_other_formulas": [{"formula": "NaVO2F2", "space_group": "P2_1", "share_of_atoms": 0.571, "formation_energy_eV_per_atom": -2.71, "structure_is_from": "the Materials Project"}, {"formula": "CoF2·4H2O", "space_group": "Pca2_1", "share_of_atoms": 0.357, "formation_energy_eV_per_atom": -1.36, "structure_is_by_analogy": true}, {"formula": "CoF2", "space_group": "P4_2/mnm", "share_of_atoms": 0.071, "formation_energy_eV_per_atom": -2.363, "structure_is_from": "the Materials Project"}], "energy_above_that_mixture_meV_per_atom": -6}, "notes_on_the_results": {"notes": ["The lowest orders that were compared lie within 1 meV per magnetic atom of each other, so in this method the crystal would order only below about 10 K, if at all, unless other pairs of spins couple more strongly.", "Through its 1 O and 6 F, Na shares edges with 3 Na and 3 V, and corners with 1 Co and 3 V. Through its 6 O, Co shares corners with 2 Na and 4 V. Through its 2 O and 4 F, V shares edges with 3 Na and 1 V, and corners with 3 Na and 2 Co.", "The formation energy is relative to bcc Na, Co's fitted energy, V's fitted energy, O₂'s fitted energy, H₂ molecules and F₂'s fitted energy.", "The relaxed crystal is itself among the listed phases, one from the Materials Project, and the Materials Project or the COD lists a sample in its space group.", "The magnetic order is undecided, since the lowest states are too close to rank with confidence.", "Occupations of the d shells' natural orbitals, out of 1 for each spin, with U = 2.3 eV on Co and 1 eV on V: Co, majority 1.00, 0.99 × 3, 0.98 and minority 0.98 × 2, 0.12, 0.10, 0.04; V, majority 0.38, 0.35, 0.30, 0.29, 0.26 and minority 0.37, 0.34, 0.30, 0.28, 0.26.", "The electrons with a U may settle in several states, and this is the lowest that a search found in this cell.", "The band gap runs from the top of the valence bands at the zone-boundary point k = (0.5, 0.5, 0) in the minority spin to the bottom of the conduction bands at the zone-boundary point k = (0.5, 0, 0) in the other. The least direct gap within one spin lies at a point near k = (0.5, 0.47, 0). Here k is in the reciprocal axes of the conventional cell."]}, "run_times": {"relaxation_and_ground_state": ["The learned potential PET-OMat, first guess at the structure, which DFT may not use (42 atoms): 16 s on 4 vCPUs (AMD EPYC).", "r²SCAN+U single point, 16 runs (spin-polarised): from 13 s (42 atoms, 30 k-points, light settings) to 93 s (42 atoms, 24 k-points) on 16 vCPUs, summing to 11 min.", "r²SCAN+U single point, 3 runs (42 atoms, light settings): from 21 s (24 k-points) to 24 s (12 k-points, spin-polarised) on 4 vCPUs (AMD EPYC), summing to 66 s.", "r²SCAN+U search for the lowest filling of the orbitals, 2 runs (42 atoms, 8 k-points, spin-polarised, light settings): 55 s to 12 min each on 4 vCPUs (AMD EPYC).", "r²SCAN+U relaxation (42 atoms, 24 k-points, spin-polarised, 8 steps): 41 s on 16 vCPUs (AMD EPYC).", "r²SCAN+U single point with band energies, 3 runs (42 atoms, 96 k-points, spin-polarised): from 31 s (bands at 9 k-points) to 60 s (bands at 73 k-points) on 16 vCPUs, summing to 2.4 min.", "Together these used 4.7 vCPU-hours."]}}